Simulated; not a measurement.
{"material": "amorphous Si₉₁O₉ at 2.335 g/cm³", "family": "covalent amorphous films", "design": {"base": "Si", "second": "O", "second_percent": 9, "third": null, "third_percent": 0, "fourth": null, "fourth_percent": 0, "packing": 99}, "nominal_atomic_percent": {"O": 9.0, "Si": 91.0}, "method": "One cell of this glass, which learned potentials quenched from the melt and DFT then relaxed. One cell's values scatter about the glass's. Springs hindered gas molecules from forming while it was hot, and where there is Si they also hinder any O from bonding to C or H. The density is an input. So fast a quench leaves far more dangling bonds than a real film has, and the composition may really crystallise or unmix. VASP then calculated the cells in r²SCAN+rVV10 at one k-point, without spin. A cell counts as relaxed if no force is over 0.15 eV/Å. A learned potential proposes how the ions follow a strain or a field, and directions in which it slides are pinned. That can leave one cell's modulus a fifth too high. The moduli are Voigt's averages, an upper bound. Neighbours are counted within 0.4 Å of the sum of their covalent radii but not across four-membered rings, and their means are over the atoms other than hydrogen. The mean bond length averages each kind of bond's median, and leaves out bonds to hydrogen. The formation energy is from the elements' crystals and molecules, whose runs had their own cutoff and k-meshes, with no correction. The electrons' responses are plain r²SCAN's. The spectrum is of independent electrons on a finer mesh, with the empty bands raised by HSE06's shift. The index is at 633 nm, from ε∞ in a finite field, with that spectrum's dispersion. A defect's absorption can pull a cell's index below √ε∞.", "check_against_measurements": {"summary": "Against measurements on deposited films, at their measured densities, this method's mean error, and its root-mean-square error in a change, were: Young's modulus 15% high and 31% (9 cases, and 4 with no value); index 31% high and 76% (10 cases, and 7 with no value); dielectric constant κ 4% low and 23% (13 cases, and 1 with no value). Over amorphous materials of all sorts, they were 1% high and 2% for 50 bond lengths, and 1% high and 13% for 53 coordination numbers. The index did no better than predicting no change. No formation energy or thermal conductivity was compared.", "properties": {"Young's modulus": {"bar": "missed, with an error in a change of 31%, against a bar of 22% and 143% for predicting no change", "least_change_taken_as_resolved": "37%"}, "dielectric constant κ": {"bar": "missed, with an error in a change of 23%, against a bar of 15% and 40% for predicting no change", "least_change_taken_as_resolved": "27%"}, "mean bond length": {"bar": "missed, with an error in a change of 2.7% among films, against a bar of 2% and 22% for predicting no change", "least_change_taken_as_resolved": "4%"}, "mean coordination number": {"bar": "missed, with an error in a change of 13% (15% among films), against a bar of 10% and 69% for predicting no change", "least_change_taken_as_resolved": "17%"}}, "failed": {"refractive index": "an error in a change of 76%, against a bar of 3.5% and 18% for predicting no change"}}, "atoms_in_the_cell": {"O": 9, "Si": 91}, "density_g_per_cm3": 2.335, "youngs_modulus_gpa": 110.964, "mean_coordination": 3.8, "mean_bond_length_angstrom": 2.283, "formation_energy_ev_per_atom": -0.113, "pressure_gpa": 0.705, "bulk_modulus_gpa": 77.141, "shear_modulus_gpa": 44.024, "failures": [], "structure_from_the_learned_potential": {"cubic_cell_side_angstrom": 12.429, "positions_angstrom": {"O": [[7.849, 4.996, 10.366], [6.663, 10.129, 2.066], [5.255, 5.055, 11.013], [7.601, 6.827, 2.532], [6.704, 5.243, 0.711], [6.108, 3.748, 8.879], [6.329, 7.671, 0.247], [8.303, 9.539, 4.2], [8.888, 7.015, 0.272]], "Si": [[5.349, 8.88, 12.135], [1.577, 2.78, 10.796], [11.832, 11.318, 1.896], [12.227, 9.98, 7.396], [1.242, 9.327, 11.357], [6.347, 9.962, 6.844], [9.655, 5.851, 7.0], [3.281, 6.401, 0.672], [4.442, 1.096, 3.867], [8.431, 0.767, 11.698], [8.698, 10.911, 11.695], [7.196, 12.044, 6.407], [1.016, 6.409, 6.264], [10.386, 3.811, 12.235], [3.789, 2.107, 10.785], [2.913, 1.354, 5.604], [11.917, 7.218, 1.941], [9.896, 0.33, 8.495], [5.067, 8.47, 5.644], [6.568, 0.712, 8.461], [0.113, 0.921, 10.774], [0.184, 4.487, 11.707], [1.509, 11.429, 10.322], [5.355, 11.604, 9.75], [11.647, 8.085, 10.854], [5.765, 6.78, 8.448], [7.406, 6.701, 0.918], [4.045, 9.216, 3.684], [9.6, 8.916, 5.063], [12.05, 1.041, 8.532], [2.376, 5.723, 4.494], [1.896, 3.595, 8.562], [1.173, 8.694, 2.639], [1.358, 8.684, 6.334], [7.855, 5.347, 5.556], [9.57, 2.103, 5.376], [1.223, 2.044, 2.443], [9.414, 4.047, 1.977], [10.597, 7.013, 3.877], [5.047, 10.071, 1.703], [10.785, 9.011, 8.888], [11.582, 1.179, 1.731], [6.556, 1.003, 0.644], [9.866, 2.006, 3.067], [0.759, 1.465, 4.628], [10.66, 1.507, 12.102], [2.785, 11.668, 6.442], [8.401, 1.698, 9.586], [8.671, 5.845, 3.362], [10.97, 10.726, 5.598], [7.901, 10.617, 3.005], [3.029, 7.312, 2.858], [4.224, 4.724, 5.399], [9.724, 10.22, 1.31], [6.8, 9.953, 10.588], [7.414, 3.106, 5.88], [3.353, 1.257, 1.821], [2.004, 4.191, 2.771], [9.205, 8.09, 7.414], [12.172, 3.185, 7.772], [1.374, 10.335, 1.025], [1.105, 11.758, 8.04], [4.404, 10.761, 7.8], [11.423, 5.568, 5.493], [9.09, 3.911, 10.267], [3.426, 11.581, 0.9], [3.594, 3.086, 6.974], [7.176, 8.65, 8.572], [9.485, 12.394, 6.267], [9.816, 10.86, 9.727], [1.712, 5.888, 8.503], [5.158, 4.868, 0.22], [10.673, 4.721, 8.772], [3.389, 8.727, 7.417], [4.789, 2.542, 0.411], [5.787, 2.691, 7.679], [10.258, 7.984, 0.44], [3.551, 7.194, 9.127], [1.109, 5.563, 1.1], [12.268, 6.006, 9.966], [3.564, 12.241, 11.086], [1.958, 10.106, 4.579], [11.664, 3.155, 5.535], [6.329, 5.047, 9.8], [6.598, 0.03, 4.17], [3.275, 8.027, 11.33], [0.129, 11.589, 4.144], [7.844, 2.317, 1.966], [4.489, 3.646, 3.293], [6.554, 2.396, 3.863], [5.796, 6.305, 6.131]]}}, "structure_relaxed_by_dft": {"cubic_cell_side_angstrom": 12.429, "positions_angstrom": {"O": [[7.859, 5.02, 10.359], [6.668, 10.043, 2.089], [5.264, 5.063, 10.97], [7.577, 6.805, 2.549], [6.695, 5.243, 0.693], [6.15, 3.742, 8.849], [6.324, 7.678, 0.266], [8.291, 9.49, 4.212], [8.891, 7.026, 0.302]], "Si": [[5.358, 8.895, 12.149], [1.598, 2.793, 10.82], [11.832, 11.332, 1.889], [12.232, 9.986, 7.399], [1.246, 9.31, 11.386], [6.357, 9.95, 6.836], [9.673, 5.842, 6.998], [3.308, 6.403, 0.656], [4.41, 1.112, 3.883], [8.392, 0.796, 11.683], [8.702, 10.949, 11.693], [7.201, 12.024, 6.395], [1.018, 6.437, 6.258], [10.378, 3.838, 12.23], [3.845, 2.127, 10.732], [2.88, 1.385, 5.609], [11.934, 7.236, 1.954], [9.872, 0.351, 8.491], [5.075, 8.446, 5.636], [6.545, 0.694, 8.442], [0.094, 0.947, 10.815], [0.183, 4.493, 11.712], [1.481, 11.43, 10.358], [5.334, 11.594, 9.772], [11.638, 8.082, 10.865], [5.782, 6.772, 8.401], [7.399, 6.699, 0.93], [4.051, 9.264, 3.699], [9.611, 8.897, 5.06], [12.038, 1.055, 8.556], [2.388, 5.759, 4.487], [1.865, 3.586, 8.587], [1.223, 8.689, 2.618], [1.37, 8.714, 6.317], [7.877, 5.306, 5.556], [9.565, 2.09, 5.379], [1.188, 2.076, 2.421], [9.317, 3.974, 1.942], [10.594, 6.979, 3.868], [5.049, 10.096, 1.727], [10.782, 9.013, 8.886], [11.556, 1.19, 1.72], [6.494, 0.874, 0.644], [9.826, 1.95, 3.066], [0.74, 1.478, 4.612], [10.62, 1.528, 12.096], [2.804, 11.731, 6.526], [8.369, 1.729, 9.569], [8.657, 5.802, 3.344], [10.976, 10.714, 5.585], [7.901, 10.574, 3.015], [3.092, 7.322, 2.849], [4.195, 4.703, 5.418], [9.713, 10.236, 1.31], [6.81, 9.941, 10.591], [7.411, 3.065, 5.879], [3.33, 1.306, 1.824], [1.984, 4.206, 2.784], [9.206, 8.086, 7.398], [12.166, 3.192, 7.758], [1.388, 10.377, 1.046], [1.087, 11.763, 8.077], [4.425, 10.745, 7.813], [11.442, 5.567, 5.491], [9.095, 3.929, 10.263], [3.441, 11.615, 0.922], [3.559, 3.099, 7.012], [7.178, 8.643, 8.563], [9.494, 12.369, 6.249], [9.958, 10.926, 9.779], [1.708, 5.893, 8.49], [5.17, 4.838, 0.174], [10.68, 4.713, 8.771], [3.406, 8.702, 7.404], [4.807, 2.519, 0.393], [5.775, 2.678, 7.67], [10.255, 7.994, 0.456], [3.576, 7.166, 9.122], [1.127, 5.587, 1.088], [12.271, 6.01, 9.963], [3.542, 12.262, 11.092], [2.033, 10.22, 4.64], [11.645, 3.164, 5.523], [6.347, 5.058, 9.755], [6.625, 0.045, 4.165], [3.3, 8.034, 11.31], [0.132, 11.595, 4.133], [7.823, 2.175, 1.963], [4.47, 3.62, 3.317], [6.533, 2.426, 3.844], [5.809, 6.269, 6.094]]}}, "run_times": ["melt and quenches on learned NEPs in LAMMPS, and an anneal on PET-MAD-S 1.6, 6 runs (100 atoms): 3,425 to 4,601 s each on 4 vCPUs (AMD EPYC).", "r²SCAN+rVV10 relaxation in VASP, 6 runs (100 atoms): 593 to 1,675 s each on 16 vCPUs (AMD EPYC).", "r²SCAN response to a field in VASP, with no result, 3 runs: 135 to 220 s each on 16 vCPUs (AMD EPYC).", "r²SCAN+rVV10 elastic constants in VASP, 6 runs (100 atoms): 943 to 2,263 s each on 16 vCPUs (AMD EPYC).", "HSE06 levels in VASP, 4 runs (100 atoms): 116 to 180 s each on 16 vCPUs (AMD EPYC, Intel Xeon).", "r²SCAN optical spectrum in VASP, 4 runs (100 atoms): 581 to 1,103 s each on 16 vCPUs (AMD EPYC, Intel Xeon).", "r²SCAN response to a field in VASP (100 atoms): 2,160 s on 16 vCPUs (AMD EPYC).", "r²SCAN+rVV10 force constants in VASP (100 atoms): 754 s on 16 vCPUs (Intel Xeon)."]}